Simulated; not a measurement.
{"formula": "Y3Ag4Sn4", "space_group": "Immm", "property": "Bader charges", "method": {"name": "r²SCAN, with Bader's analysis of the density", "program": "our DFT code", "known_error": "In our tests on over 100 crystals, our DFT code's and VASP's mean charges of an element differed by 0.01 e in the median, and by about 0.3 e at most, in perchlorates, where our DFT code's match a calculation with all the electrons."}, "notes": ["Sites are numbered by element in the order of the structure's list, and are given only where an element's atoms differ by 0.05 e or more.", "A Bader charge is not an oxidation state: in a salt it's usually smaller, and in an alloy it also counts how the atoms share the space.", "Our own script averages the atoms' charges, and gives any maximum of the density on a bond between two like atoms of a non-metal or metalloid to those atoms.", "Electrons between the atoms, as in an electride, count as an atom's unless the density has a maximum there.", "The values leave out spin–orbit coupling.", "The remaining notes are on the crystal's structure and ground state.", "r²SCAN puts grey tin, the reference for Sn, about 0.1 eV per atom too far below white tin, the metal (against the real difference in Mehl et al., arXiv:2010.07168). So a metal's formation energy can be about 0.1 eV too high for each Sn atom, as our fit to measured intermetallics also finds, with a wide scatter. That changes its energy above the hull only where elemental Sn is a competing phase."], "values": {"mean_charges_e": {"Y": 1.66, "Ag": -0.53, "Sn": -0.72}, "charges_of_unlike_sites_e": {"Sn1": -1.05, "Sn2": -0.38}, "mean_basin_volumes_Å3": {"Y": 17.6, "Ag": 21.8, "Sn": 28.8}}, "structure": {"cell": {"a": 4.563, "b": 7.347, "c": 15.232}, "sites": [["Y", "2a", 0, 0, 0], ["Y", "4j", 0.5, 0, 0.3713], ["Ag", "8l", 0, 0.3028, 0.3285], ["Sn", "4h", 0, 0.1951, 0.5], ["Sn", "4i", 0, 0, 0.2149]], "relaxed_in": "r²SCAN", "starting_structure": "a calculated one, made by putting other elements into a structure from the Materials Project or the Crystallography Open Database and relaxing it with the learned potential PET-OMat"}, "ground_state": {"method": "r²SCAN", "program": "our DFT code", "energy_above_hull_meV_per_atom": 2, "magnetic_order": "none"}, "run_times": {"this_property": ["Our DFT code, r²SCAN single point with Bader charges (11 atoms, 432 k-points): 17 s on 16 vCPUs (AMD EPYC)."]}}